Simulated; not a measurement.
{"film": "amorphous In–Ga–Zn oxide (In:Ga:Zn = 2:1:2)", "defect": "an oxygen vacancy", "method": "Plane-wave PAW DFT in VASP 6.6.1, with the potentials In_d, Ga_d_GW, Zn, O and H, at 450 eV, in a periodic amorphous cell of about 72 metal atoms, made self-consistent at the one k-point (¼, ¼, ¼). Each run begins with a rough one in PBEsol, which in a charged cell gives a BRMIX warning, as it starts from neutral atoms. Every run is a single point at a structure that r²SCAN relaxed in our DFT code, in a cell that a learned potential had quenched. A defect's structure is a minimum from a search about one site. It needn't be the lowest there, nor its charge the stable one. The cell has one defect for about 100 O, and a uniform background cancels any charge. Its O are matched to the perfect film's by the least movement, which also names any vacant site, and a distance from the defect is from the nearest of that site and its H. r²SCAN and LAK are meta-GGAs, and HSE06 is a screened hybrid. A hyperfine coupling, as ESR or ENDOR sees it, is between the cell's one unpaired electron and a nucleus, with the atoms at rest, scalar relativity and no spin–orbit coupling. It has an isotropic (Fermi contact) part and a dipolar one, and its principal values include both. The core's polarisation is included for O, and left out for the metals. The nuclear g-factors are 5.586 for ¹H, −0.758 for ¹⁷O, 1.231 for ¹¹⁵In, 1.344 for ⁶⁹Ga and 0.350 for ⁶⁷Zn, from PySCF's table. An atom's spin is that within its own sphere, so the atoms' spins add up to less than one, and H's small sphere holds only about 37% of a neutral H atom's. The spread is the share of the atoms over which the spin lies, by the participation ratio of their spins' sizes. The pattern's standard deviation is that in field of all the ESR lines together, resolved splittings included, from the couplings of all the cell's In, Ga and H, taken as those isotopes, over all directions, at a g of 2 and in a much greater field. It isn't one line's width, and where one nucleus gives most of it, ESR may see separate lines. In, Ga and Zn count as bonded to O within 2.65, 2.35 and 2.5 Å, and to H within 2.45, 2.2 and 2.25, and H to O within 1.3.", "film's_making": "The film is modelled by 7 cubic, periodic and stoichiometric cells of 161 atoms, with no surface and no hydrogen of their own. A learned potential cooled each from a melt, at 10 K/ps from 1,900 to 700 K, at no pressure. 1 more of this film's cells was dropped for beginning to crystallise. r²SCAN relaxed the cells to zero pressure, though a cube keeps a shear stress of about 1 GPa, and aged them: it put a vacancy (neutral, and +2) or a proton at each O, or a hydride beside each metal atom, relaxed, undid that and relaxed again, and kept any form that was over 0.04 eV lower with no O–O or metal–metal bond. A wider search can still find lower ones. A sputtered or ALD film isn't made so, and its structure may differ.", "known_errors": "Such a form is almost never the stable one, and many sites have none. Of about 2,100, 99% lay over the mean of the two neighbouring charges in HSE06, and a neutral H atom by 1.7 to 3.2 eV. In eight small radicals in r²SCAN, each element's largest principal values were on average within 3% of those of PySCF with all electrons. In another, whose spin lies in a p orbital of O, r²SCAN's isotropic part there was 50% too large, and HSE06's 4%. At a Zn with spin in its d shell, the core's term that is left out can exceed the isotropic coupling. In six defects' cells in r²SCAN, four k-points moved the largest isotropic coupling by at most 3%, though in three the gap closed, so a larger cell, which wasn't tried, might not hold the electron so. LAK's and HSE06's values are at r²SCAN's structure, and would differ at their own. No second code has repeated a film.", "lab_check": "Against the largest principal values at ten nuclei, of interstitial Zn in ZnSe, H in CaF₂, muonium in MgO and the radicals ZnH, GaO and InO, HSE06's median miss was 5%, with eight within 30%, which passes our bars of 15% and three quarters. r²SCAN's was 5%, and LAK's 6%. But the only Ga and In among them, in GaO and InO, were 46 and 68% too small in HSE06, 30 and 44% in r²SCAN, and 10 and 12% in LAK. We found no measured coupling of a vacancy, or in a film.", "series": "Hyperfine couplings: oxygen vacancies in amorphous In–Ga–Zn oxide (In:Ga:Zn = 2:1:2)", "cell": {"name": "cell 4, site 93, from a later search", "atoms_with_no_defect": "In28 Ga14 Zn28 O91", "side_Å": 12.72, "film's_density_g/cm³": 6.03}, "charge": "+1", "metals_about_the_vacant_site_in_the_perfect_film": "InZn3", "atoms_within_4_Å_of_the_defect_or_described_below,_by_their_numbers_in_this_cell,_xyz_in_Å": "the vacant site: 0.00 0.00 0.00; Zn 43: 1.14 -0.25 0.91; Zn 68: -0.94 1.65 0.85; In 19: -0.78 -2.31 -0.50; O 107: -1.97 -1.09 -1.64; O 77: 2.87 -0.08 -0.11; O 85: -2.51 1.43 -0.08; O 114: 1.60 -1.99 1.61; O 81: -1.17 -2.45 1.59; O 99: 1.81 0.70 2.48; O 140: 0.06 0.47 -3.14; O 146: 0.27 3.02 1.24; O 83: -2.01 0.79 2.52; O 70: 1.80 2.43 -1.64; Zn 42: -1.48 -1.03 2.97; Ga 31: -1.66 -0.15 -3.16; O 75: 0.87 -3.40 -0.77; Zn 63: 1.77 3.35 -0.05; Zn 45: -3.68 0.64 1.23; In 23: 3.47 -2.19 0.70", "about_this_form": ["In r²SCAN this form's highest filled level lies over the conduction edge or within 0.6 eV of it, so in a larger cell the band may take its electrons.", "The perfect film here is a lower form of the cell, to which the search for this defect led."], "electrons": "one more than O²⁻, OH⁻, H⁻ and H₂ need", "spin's_spread": {"r²SCAN": 0.066, "LAK": 0.062, "HSE06": 0.054}, "atom_with_the_most_spin_in_its_sphere": {"r²SCAN": "Zn 43", "LAK": "Zn 43", "HSE06": "Zn 43"}, "nuclei,_which_are_any_H_and_the_atoms_with_the_most_spin_or_contact_density": [{"nucleus": "⁶⁷Zn of atom 43", "neighbours": "O at 1.93, 1.96 and 2.01 Å; nearest metal Zn at 2.81 Å", "from_the_defect_Å": 1.47, "in_the_perfect_film": "O at 1.86, 1.90, 1.94 and 2.12 Å; nearest metal Zn at 2.69 Å", "moved_from_there_Å": 0.48, "spin_in_s,_p_and_d": {"r²SCAN": "0.085 0.069 -0.010", "LAK": "0.091 0.074 -0.014", "HSE06": "0.090 0.069 -0.007"}, "isotropic_coupling_MHz": {"r²SCAN": 383, "LAK": 396, "HSE06": 397}, "principal_values_MHz": {"r²SCAN": [372, 373, 404], "LAK": [384, 386, 419], "HSE06": [386, 387, 420]}}, {"nucleus": "⁶⁷Zn of atom 68", "neighbours": "O at 1.84, 1.87 and 2.16 Å; nearest metal Zn at 2.81 Å", "from_the_defect_Å": 2.08, "in_the_perfect_film": "O at 1.89, 1.93, 1.96 and 2.06 Å; nearest metal Zn at 2.72 Å", "moved_from_there_Å": 0.27, "spin_in_s,_p_and_d": {"r²SCAN": "0.015 0.027 0.017", "LAK": "0.014 0.027 0.019", "HSE06": "0.018 0.029 0.015"}, "isotropic_coupling_MHz": {"r²SCAN": 66.6, "LAK": 56.6, "HSE06": 74.5}, "principal_values_MHz": {"r²SCAN": [57.8, 63.5, 78.5], "LAK": [47.1, 53.1, 69.7], "HSE06": [65.9, 70.9, 86.8]}}, {"nucleus": "¹⁷O of atom 114", "neighbours_(and_how_many_O_each_metal_has)": "Zn at 1.93 Å (3 O), In at 2.04 Å (5 O), In at 2.09 Å (5 O)", "from_the_defect_Å": 3.02, "in_the_perfect_film": "Zn at 1.86 Å (4 O), In at 2.05 Å (4 O), In at 2.12 Å (5 O)", "moved_from_there_Å": 0.47, "spin_in_s,_p_and_d": {"r²SCAN": "0.003 0.035 0.000", "LAK": "0.003 0.036 0.000", "HSE06": "0.004 0.033 0.000"}, "isotropic_coupling_MHz": {"r²SCAN": -29.3, "LAK": -29.6, "HSE06": -31.4}, "principal_values_MHz": {"r²SCAN": [-22.1, -22.6, -43.2], "LAK": [-22.7, -23.0, -43.0], "HSE06": [-24.3, -24.8, -45.1]}}, {"nucleus": "¹⁷O of atom 99", "neighbours_(and_how_many_O_each_metal_has)": "Zn at 1.96 Å (3 O), In at 2.16 Å (6 O), In at 2.16 Å (5 O), In at 2.31 Å (6 O)", "from_the_defect_Å": 3.15, "in_the_perfect_film": "Zn at 1.94 Å (4 O), In at 2.13 Å (5 O), In at 2.16 Å (6 O), In at 2.28 Å (6 O)", "moved_from_there_Å": 0.18, "spin_in_s,_p_and_d": {"r²SCAN": "0.003 0.028 0.000", "LAK": "0.003 0.029 0.000", "HSE06": "0.004 0.026 0.000"}, "isotropic_coupling_MHz": {"r²SCAN": -29.4, "LAK": -29.8, "HSE06": -31.2}, "principal_values_MHz": {"r²SCAN": [-23.8, -24.0, -40.5], "LAK": [-24.4, -24.5, -40.6], "HSE06": [-25.6, -26.0, -42.1]}}, {"nucleus": "¹¹⁵In of atom 19", "neighbours": "O at 2.00, 2.05, 2.13 and 2.18 Å; nearest metal Zn at 3.15 Å", "from_the_defect_Å": 2.49, "in_the_perfect_film": "O at 2.02, 2.06, 2.14, 2.20 and 2.30 Å; nearest metal Zn at 3.05 Å", "moved_from_there_Å": 0.38, "spin_in_s,_p_and_d": {"r²SCAN": "0.012 0.012 0.006", "LAK": "0.009 0.011 0.007", "HSE06": "0.014 0.013 0.006"}, "isotropic_coupling_MHz": {"r²SCAN": 349, "LAK": 262, "HSE06": 371}, "principal_values_MHz": {"r²SCAN": [329, 334, 384], "LAK": [241, 246, 299], "HSE06": [349, 353, 410]}}, {"nucleus": "¹¹⁵In of atom 23", "neighbours": "O at 2.08, 2.09, 2.11, 2.28 and 2.34 Å; nearest metal Zn at 3.04 Å", "from_the_defect_Å": 4.16, "in_the_perfect_film": "O at 2.03, 2.05, 2.06 and 2.07 Å; nearest metal Zn at 2.91 Å", "moved_from_there_Å": 0.92, "spin_in_s,_p_and_d": {"r²SCAN": "0.003 0.000 0.000", "LAK": "0.003 0.000 0.000", "HSE06": "0.003 0.000 0.000"}, "isotropic_coupling_MHz": {"r²SCAN": 91.8, "LAK": 70.1, "HSE06": 82.8}, "principal_values_MHz": {"r²SCAN": [90.8, 91.3, 93.3], "LAK": [69.0, 69.7, 71.6], "HSE06": [81.6, 82.4, 84.3]}}], "ESR_pattern's_standard_deviation_mT": {"whole": {"r²SCAN": 40.4, "LAK": 30.4, "HSE06": 41.6}, "without_the_nucleus_that_adds_most": {"r²SCAN": 18.6, "LAK": 13.9, "HSE06": 16.5}}, "run_times": ["r²SCAN single point with spin, and hyperfine couplings, in VASP (160 atoms): 2,111 s on 16 vCPUs (AMD EPYC).", "LAK single point with spin, and hyperfine couplings, in VASP (160 atoms): 2,291 s on 16 vCPUs (AMD EPYC).", "HSE06 single point with spin, and hyperfine couplings, in VASP (160 atoms): 3,018 s on 32 vCPUs (Intel Xeon)."]}